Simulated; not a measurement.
{"formula": "Ga4GeSb2Se", "space_group": "I-42m", "property": "Mössbauer parameters", "of": {"nucleus": "121Sb"}, "method": {"name": "r²SCAN+rVV10", "program": "dft", "known_error": "In our tests its isomer shifts missed 16 measured ones by 0.5 mm/s on average, and its quadrupole couplings missed 83 measured ones of various elements, three of them Sb's, by 10% in the median."}, "notes": ["The parameters are for atoms at rest. Velocities are for the γ ray of 37.13 keV. The coupling is eQVzz, for the ground level's tabulated quadrupole moment Q of −543 mb (Stone, IAEA, INDC(NDS)-0833, 2021).", "The isomer shift is against InSb, from the density at the nucleus by a straight line that is fitted to the measured shifts of 16 sites. In our tests that line put InSb itself at +0.47 mm/s, and not at zero. How well it ranks similar crystals hasn't been tested.", "Spin–orbit coupling is left out, which can move the gradients at and beside Sb. In our tests it moved some heavy elements' by next to nothing, and Bi's in Bi₂Se₃ by over half.", "The remaining notes are on the crystal's structure and ground state.", "The ground state's two gaps alone don't show whether spin–orbit coupling has inverted the bands.", "With spin–orbit coupling a gap in r²SCAN+rVV10 is usually too narrow, unless the bands are inverted, so it needn't be nearer the real one than the gap without."], "caution": "The crystal's structure or ground state is in some doubt; see the notes after the results.", "structure": {"cell": {"a": 5.921, "c": 11.854}, "sites": [["Ga", "8i", 0.2395, 0.2395, 0.1182], ["Ge", "2a", 0, 0, 0], ["Sb", "4d", 0, 0.5, 0.25], ["Se", "2b", 0, 0, 0.5]], "relaxed_in": "r²SCAN+rVV10", "starting_structure": "a calculated one from the Alexandria database"}, "values": {"sites": {"Sb": {"isomer_shift_mm_per_s": 0.88, "quadrupole_coupling_mm_per_s": -1.44, "Vzz_1e21_V_per_m2": 3.3, "asymmetry": 0, "Vzz_axis": "along c"}}}, "ground_state": {"method": "r²SCAN+rVV10", "program": "dft", "energy_above_hull_meV_per_atom": 27, "magnetic_order": "none"}, "notes_on_the_results": {"notes": ["By Löwdin's projections, Sb's valence shell holds 1.40 s and 3.40 p electrons, of which the p orbital along the axis of Vzz holds 1.12 electrons, and the two across it 1.14 each on average. These counts move charge from anions to cations, so they compare only between sites with like neighbours, and to about 0.03 electron. In our tests an imbalance of under 0.2 electron followed the gradient poorly. In a few test crystals an s electron was worth about −19 mm/s of shift, and a p electron +1.", "The remaining notes are on the crystal's structure and ground state.", "In r²SCAN+rVV10, a gap as narrow as this crystal's is often half the real one, or less."]}, "run_times": {"this_property": ["r²SCAN+rVV10 single point with electric field gradients (8 atoms, 200 k-points): 18 s on 4 vCPUs (AMD EPYC).", "r²SCAN+rVV10 single point (8 atoms, 200 k-points): 19 s on 4 vCPUs (AMD EPYC).", "Together these used 2.5 vCPU-minutes."]}}